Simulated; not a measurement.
{"formula": "C2H8Cl3CuN", "space_group": "C2/c", "property": "electric field gradients and quadrupole couplings", "method": {"name": "r²SCAN+rVV10", "program": "dft", "known_error": "In our tests on 74 crystals, none a known magnet or with a U, 83 quadrupole couplings lay typically 10% from the measured ones, but small ones can be far off, and in four salts with nearly degenerate d orbitals Fe's Mössbauer splittings were mostly 1.6 to 3 times too large."}, "notes": ["The gradients are for atoms at rest. Vzz is the tensor's principal value of largest size. A coupling is the size of eQVzz/h, for the isotope's tabulated quadrupole moment Q (Stone, IAEA, INDC(NDS)-0833, 2021). A site's number counts its element's sites in the structure's order.", "The gradients are those of the magnetic state, whose order, uneven filling of the orbitals or slight distortion can give a site a gradient or an asymmetry that the structure's symmetry forbids. Where it makes a site's atoms differ, the largest is given. An NQR line leaves out the hyperfine field of that order, which would split it.", "Our tests had no ²H, and no ¹⁴N in a molecule. Where water or a CH₃, NH₃ or NH₄ group turns, a measured coupling is an average, and can be far smaller.", "The remaining notes are on the crystal's structure and ground state.", "r²SCAN binds monovalent Cu in halides too weakly against divalent Cu and the metal, by 0.3 to 0.5 eV for each Cu atom in our tests against measurement. So it makes the real CuCl, CuBr and CuI unstable, and halides with less Cu too stable.", "Without a U, the gap in r²SCAN+rVV10 of a compound with moments on an open d shell can be several times too narrow.", "r²SCAN+rVV10 can choose the wrong magnetic order, or give one to a crystal that really has none."], "caution": "Some of these results are doubtful; see the notes after them.", "values": {"sites": {"N": {"Vzz_1e21_V_per_m2": 1.97, "asymmetry": 0.89, "isotope": "14N", "quadrupole_coupling_size_MHz": 0.973, "highest_NQR_line_MHz": 0.946}, "H1": {"Vzz_1e21_V_per_m2": 2.9, "asymmetry": 0.06, "isotope": "2H", "quadrupole_coupling_size_MHz": 0.2, "highest_NQR_line_MHz": 0.153}, "H2": {"Vzz_1e21_V_per_m2": 2.75, "asymmetry": 0.08, "isotope": "2H", "quadrupole_coupling_size_MHz": 0.19, "highest_NQR_line_MHz": 0.146}, "H3": {"Vzz_1e21_V_per_m2": 2.8, "asymmetry": 0.01, "isotope": "2H", "quadrupole_coupling_size_MHz": 0.194, "highest_NQR_line_MHz": 0.146}, "H4": {"Vzz_1e21_V_per_m2": 2.81, "asymmetry": 0.07, "isotope": "2H", "quadrupole_coupling_size_MHz": 0.194, "highest_NQR_line_MHz": 0.149}, "H5": {"Vzz_1e21_V_per_m2": 2.74, "asymmetry": 0.09, "isotope": "2H", "quadrupole_coupling_size_MHz": 0.19, "highest_NQR_line_MHz": 0.147}, "H6": {"Vzz_1e21_V_per_m2": 2.72, "asymmetry": 0.09, "isotope": "2H", "quadrupole_coupling_size_MHz": 0.188, "highest_NQR_line_MHz": 0.145}, "H7": {"Vzz_1e21_V_per_m2": 2.74, "asymmetry": 0.09, "isotope": "2H", "quadrupole_coupling_size_MHz": 0.189, "highest_NQR_line_MHz": 0.146}, "H8": {"Vzz_1e21_V_per_m2": 2.72, "asymmetry": 0.08, "isotope": "2H", "quadrupole_coupling_size_MHz": 0.188, "highest_NQR_line_MHz": 0.145}, "Cu": {"Vzz_1e21_V_per_m2": -13.3, "asymmetry": 0.53, "Vzz_axis": "at 77° to its shortest bond (to Cl)", "isotope": "63Cu", "quadrupole_coupling_size_MHz": 70.6, "highest_NQR_line_MHz": 36.9}, "C1": {"Vzz_1e21_V_per_m2": 3.97, "asymmetry": 0.07}, "C2": {"Vzz_1e21_V_per_m2": 4.03, "asymmetry": 0.01}, "Cl1": {"Vzz_1e21_V_per_m2": -11.4, "asymmetry": 0.3, "isotope": "35Cl", "quadrupole_coupling_size_MHz": 22.5, "highest_NQR_line_MHz": 11.4}, "Cl2": {"Vzz_1e21_V_per_m2": 12.1, "asymmetry": 0.11, "isotope": "35Cl", "quadrupole_coupling_size_MHz": 23.8, "highest_NQR_line_MHz": 11.9}, "Cl3": {"Vzz_1e21_V_per_m2": 11.7, "asymmetry": 0.66, "isotope": "35Cl", "quadrupole_coupling_size_MHz": 23.1, "highest_NQR_line_MHz": 12.3}}}, "structure": {"cell": {"a": 17.649, "b": 8.186, "c": 11.769, "beta": 125.47}, "sites": [["N", "8f", 0.1406, 0.0265, 0.2639], ["H", "8f", 0.0829, 0.0232, 0.1619], ["H", "8f", 0.0981, 0.1733, 0.8271], ["H", "8f", 0.1239, 0.1043, 0.3154], ["H", "8f", 0.1634, 0.2244, 0.7608], ["H", "8f", 0.1999, 0.2088, 0.2148], ["H", "8f", 0.2221, 0.3887, 0.6206], ["H", "8f", 0.2204, 0.1346, 0.9309], ["H", "8f", 0.2404, 0.007, 0.2208], ["Cu", "8f", 0.0347, 0.3803, 0.4208], ["C", "8f", 0.1569, 0.1389, 0.8253], ["C", "8f", 0.221, 0.0931, 0.2703], ["Cl", "8f", 0.0477, 0.3495, 0.9835], ["Cl", "8f", 0.075, 0.113, 0.4604], ["Cl", "8f", 0.1195, 0.4196, 0.3328]], "relaxed_in": "r²SCAN+rVV10", "starting_structure": "a calculated one from the Materials Project"}, "ground_state": {"method": "r²SCAN+rVV10", "program": "dft", "energy_above_hull_meV_per_atom": 62, "magnetic_order": "antiferromagnetic"}, "notes_on_the_results": {"notes": ["By Löwdin's projections, Cu's d orbitals hold 9.43 electrons, and dxy + dx²−y² − (dxz + dyz)/2 − dz² is −0.51, with z along the axis of Vzz. These counts move charge from anions to cations, so they compare only between sites with like neighbours, and to about 0.03 electron. A positive imbalance makes Vzz more positive, but uneven p orbitals, which aren't counted, often outweigh it.", "Where the asymmetry is near 1, Vzz's sign and axis say little."]}, "run_times": {"this_property": ["r²SCAN+rVV10 single point with electric field gradients (120 atoms, 50 k-points, spin-polarised): 7.8 min on 16 vCPUs (AMD EPYC).", "r²SCAN+rVV10 single point (120 atoms, 50 k-points, spin-polarised): 14 min on 16 vCPUs (AMD EPYC).", "Together these used 5.7 vCPU-hours."]}}